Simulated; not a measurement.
{"formula": "Zr2FeRh", "space_group": "P4/mmm", "property": "orbital make-up of the electronic states", "method": {"name": "r²SCAN, with Löwdin's projections of the states", "program": "our DFT code", "known_error": "In our tests on 61 crystals, our DFT code and VASP agreed within 0.05 eV on a centre and 1 point on a share nine times in ten, but another choice of orbitals often changes a share by 10 to 60% of itself, and typically moves a centre by 0.1 eV, or by 0.3 for an early metal's d and 0.7 for a metal's p."}, "notes": ["Our DFT code projects the states on free atoms' orbitals, made orthogonal by Löwdin's method, and our own script averages over energy, so counts and shares are approximate.", "A shell's centre is the mean energy of the middle 80% of its filled states, over all its element's atoms, and its marks are the means around their 10% and 90% points. Its count includes its share of the bonds, so a formally empty shell has one too.", "Energies are from the Fermi level, and states are counted down to −12 eV, or −17 for Zr 4d. A shell may have gaps between its marks, so its centre is a mean and needn't be a level. Weight in a distant band can pull a mark far out, and the centre too.", "Densities of states are of both spins, and are converged to about 5%, except beside narrow peaks and in dips. Those at the Fermi level are averaged over about 0.1 eV, so beside a steep edge they take in its tail.", "The rest of the states lies in shells that aren't named, such as most elements' outer s, or in no orbital, as between the atoms. Most metals' empty p shells aren't projected on, so their neighbours' counts and shares take in part of that weight.", "The remaining notes are on the crystal's structure and ground state.", "r²SCAN puts the magnetic metals Cr, Fe and Co too low in energy beside many of their compounds, so one that has been made can seem unstable, most of all where that element is among its competing phases.", "r²SCAN can give a metal moments that are too large, or that the real one lacks, and can choose the wrong order."], "values": {"filled_shells": {"Zr 4d": {"electrons_per_atom": 3.0, "centre_eV": -2.54, "lower_mark_eV": -4.4, "upper_mark_eV": -0.7}, "Fe 3d": {"electrons_per_atom": 6.9, "centre_eV": -1.76, "lower_mark_eV": -3.2, "upper_mark_eV": -0.6}, "Rh 4d": {"electrons_per_atom": 8.3, "centre_eV": -3.32, "lower_mark_eV": -4.4, "upper_mark_eV": -1.7}}, "states_at_the_fermi_level_per_eV_per_atom": 0.62, "mean_states_per_eV_per_atom_in_ranges_from_the_fermi_level": {"−1.5 to 0 eV": 1.03, "−0.3 to 0 eV": 0.63, "0 to 0.3 eV": 0.67, "0 to 1.5 eV": 0.95}, "shares_at_the_fermi_level_percent": {"Zr 4d": 49, "Fe 3d": 18, "Rh 4d": 16, "the rest": 17}, "states_at_the_fermi_level_per_eV_per_atom_of_its_element": {"Zr 4d": 0.6, "Fe 3d": 0.46, "Rh 4d": 0.39}}, "structure": {"cell": {"a": 4.569, "c": 3.278}, "sites": [["Zr", "2e", 0, 0.5, 0.5], ["Fe", "1a", 0, 0, 0], ["Rh", "1c", 0.5, 0.5, 0]], "relaxed_in": "r²SCAN", "starting_structure": "a calculated one from the Alexandria database"}, "ground_state": {"method": "r²SCAN", "program": "our DFT code", "energy_above_hull_meV_per_atom": 69, "magnetic_order": "antiferromagnetic"}, "notes_on_the_results": {"notes": ["Within 1.5 eV of the Fermi level the density of states, per eV and atom and averaged over about 0.1 eV, is highest (1.61) at −1.30 eV. It stays above half of that from −1.58 to −0.53 eV, which reaches beyond those 1.5 eV. Within 1.5 eV of the Fermi level it is lowest (0.62) at the Fermi level."]}, "run_times": {"this_property": ["Our DFT code, r²SCAN single point with density of states (8 atoms, 396 k-points, 2,000-point k-mesh for the density of states, spin-polarised): 31 s on 16 vCPUs (Intel Xeon)."]}}